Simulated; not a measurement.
{"formula": "Y4CSe3", "space_group": "I4/mmm", "property": "relaxed structure and formation energy", "method": {"name": "r²SCAN", "program": "dft", "known_error": "On compounds other than oxides and halides in our tests, it missed measured formation enthalpies by 0.06 eV per atom and volumes by 1.6% on average. Its competing phases and elements may have used one too. Put on one zero, their energies agreed within 0.13 meV per atom in nine of ten, but about one magnetic run in fifty ended in another state."}, "notes": ["A learned potential took the relaxation's first steps, and DFT finished it. No distortion of lower symmetry was looked for, except any that an order of spins or orbitals brings, so the crystal may be unstable against one.", "The hull is built from a list of measured and predicted phases of these elements, in the same method. Most of those were relaxed by a learned potential and then loosely by DFT, which in a few left the potential's cell as it was.", "In our tests the cohesive energies of 22 transition metals missed by 0.4 eV per atom on average, and a compound carries its elements' errors in proportion.", "The states at the Fermi level are averaged over about 0.1 eV.", "A label such as Y1 counts that element's sites, in the structure's order.", "The formation energy is relative to hcp Y (ferromagnetic in r²SCAN, unlike the real metal; the moments lower that metal by about 40 meV per Y atom), graphite and trigonal Se."], "values": {"formation_energy_eV_per_atom": -1.648, "energy_above_hull_meV_per_atom": 101, "cohesive_energy_eV_per_atom": 5.61, "band_gap_eV": 0.0, "states_at_fermi_level_per_eV_per_atom": 0.34, "unenhanced_sommerfeld_coefficient_mJ_per_K2_per_mol_of_atoms": 0.81, "density_g_per_cm3": 5.6, "volume_Å3_per_atom": 22.4, "magnetic_order": "none", "dimensions_of_bonding": 3, "is_polar": false, "nearest_neighbours_Å": {"Y–C": 2.4, "Y–Se": 2.81}, "neighbours": {"Y1": "2 C at 2.81 Å and 4 Se (2 at 2.81 and 2 at 2.83 Å) [YC₂Se₄ octahedron]", "Y2": "1 C at 2.40 Å and 5 Se (4 at 2.85 and 1 at 3.26 Å) [YCSe₅ octahedron, uneven bonds, angles 81 to 99°]", "C": "6 Y (2 at 2.40 and 4 at 2.81 Å, the nearest two 180° apart)", "Se1": "6 Y (4 at 2.81 and 2 at 3.26 Å)", "Se2": "6 Y (2 at 2.83 and 4 at 2.85 Å)"}, "shortest_distances_of_other_pairs_Å": {"Y–Y": 3.7}, "lowest_mixture_of_other_formulas": [{"formula": "Y6CSe5", "space_group": "C2/m", "share_of_atoms": 0.5, "formation_energy_eV_per_atom": -1.849, "structure_is_by_analogy": true}, {"formula": "Y3CSe2", "space_group": "Fddd", "share_of_atoms": 0.5, "formation_energy_eV_per_atom": -1.649, "structure_is_by_analogy": true}], "energy_above_that_mixture_meV_per_atom": 101}, "structure": {"cell": {"a": 5.627, "c": 11.32}, "sites": [["Y", "4c", 0, 0.5, 0], ["Y", "4e", 0, 0, 0.2124], ["C", "2a", 0, 0, 0], ["Se", "2b", 0, 0, 0.5], ["Se", "4d", 0, 0.5, 0.25]], "relaxed_in": "r²SCAN", "before_relaxation": {"source": "a calculated one, made by putting other elements into a structure from the Materials Project or the Crystallography Open Database and relaxing it with the learned potential PET-OMat", "space_group": "I4/mmm", "cell": {"a": 5.634, "c": 11.349}, "sites": [["Y", "4c", 0, 0.5, 0], ["Y", "4e", 0, 0, 0.2111], ["C", "2a", 0, 0, 0], ["Se", "2b", 0, 0, 0.5], ["Se", "4d", 0, 0.5, 0.25]]}}, "notes_on_the_results": {"notes": ["Through its 2 C and 4 Se, Y1 shares edges with 12 Y, and corners with 6 Y (Y–Se/C–Y 180°). Through its 1 C and 5 Se, Y2 shares edges with 12 Y, and corners with 6 Y (Y–C/Se–Y 163 to 180°).", "Another structure of this formula, one from Alexandria in space group Cmmm, lies 89 meV per atom below the crystal. That structure has a formation energy of −1.737 eV per atom and 22.2 Å³ per atom, and is listed with 8 atoms in its primitive cell. On its own mesh of k-points, that structure's gap is zero in r²SCAN.", "No lower state came from starting with parallel spins."]}, "run_times": {"relaxation_and_ground_state": ["The learned potential PET-MAD, first guess at the structure, which DFT may not use (8 atoms): 10 s on 4 vCPUs (AMD EPYC).", "r²SCAN single point, 5 runs (8 atoms): from 8 s (200 k-points, light settings) to 15 s (600 k-points) on 4 vCPUs (AMD EPYC), summing to 58 s.", "r²SCAN relaxation (8 atoms, 200 k-points, 5 steps): 14 s on 4 vCPUs (AMD EPYC).", "r²SCAN single point with band energies (8 atoms, 245 k-points, bands at 114 k-points): 18 s on 4 vCPUs (AMD EPYC).", "Together these used 6.7 vCPU-minutes."]}}